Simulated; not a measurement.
{"formula": "PaHBrCl", "space_group": "R3m", "property": "magnetic ordering temperature, exchange couplings and magnons", "method": {"name": "r²SCAN linear response, with a classical Monte Carlo", "program": "The DFT code and UppASD 6.0.2", "known_error": "Our tests had too few crystals with such spins to give its error, but a weak ferromagnet's temperature can be over ten times too high."}, "notes": ["These values belong to the calculated collinear order, which may well not be the real one, and another order would have others.", "The spins are turned slightly, with all the electrons free to relax, and the energy is mapped on E = −Σ J e·e over pairs of unit vectors, so a positive J favours parallel spins.", "The response is on a k-mesh of 1,323 points, with 52 empty bands and a smearing of 0.1 eV.", "The Curie–Weiss temperature is much rougher than an ordering temperature, and can have the wrong sign where couplings compete.", "The remaining notes are on the crystal's structure and ground state.", "Few compounds of Pa have been made, so a missing competing phase is likelier than usual.", "A partly filled 5f shell has several states in r²SCAN, and a calculation can end in one that is up to 0.1 eV per atom above the lowest, with another gap and another ranking of the magnetic orders. In our tests, r²SCAN's volumes for metals with moments on uranium, plutonium or americium ran from 6% too small to 15% too large.", "The ground state's moments on protactinium are the spins alone, without the orbital moments that spin–orbit coupling brings. The real moments on protactinium, and their order, may be quite different, and in many such metals they vanish.", "DFT can miss strong correlation in the 5f bands of protactinium, so the real states at the Fermi level may be quite different.", "Without a U, r²SCAN+rVV10 can turn an insulating oxide or halide with moments into a metal.", "r²SCAN+rVV10 can give a metal moments that are too large, or that the real one lacks, and can choose the wrong order."], "caution": "Some of these results are doubtful; see the notes after them.", "structure": {"cell": {"a": 3.826, "c": 20.836}, "sites": [["Pa", "3a", 0, 0, 0], ["H", "3a", 0, 0, 0.3342], ["Br", "3a", 0, 0, 0.7653], ["Cl", "3a", 0, 0, 0.5771]], "relaxed_in": "r²SCAN+rVV10", "starting_structure": "a calculated one from the Alexandria database"}, "values": {"curie_temperature_K": null}, "ground_state": {"method": "r²SCAN+rVV10", "program": "dft", "energy_above_hull_meV_per_atom": 1, "magnetic_order": "ferromagnetic", "kind_of_order_is_decided_in_this_method": false}, "notes_on_the_results": {"notes": ["Because of the f moments of Pa, none of the figures below is given as a value.", "An oxide or a halide without a gap is often a false metal, whose couplings can be far from the real crystal's.", "In this calculation it is a metal. Its spins are Pa 1.99 μB, with what they induce around them. Spin–orbit coupling is left out, and the functional describes the f moments of Pa badly, so what follows may be far from the truth.", "The chief couplings in meV, each with the first atom's number of such neighbours: Pa–Pa +48.7 (6 at 3.83 Å), −3.8 (6 at 6.63 Å), +0.06 (6 at 7.29 Å), −0.9 (6 at 7.65 Å).", "All of one atom's couplings add up to: Pa +267 meV. The model fades them out between 7 and 14 Å, and each sum is of the faded ones, though the chief couplings are given whole.", "In the model this order is stable against every small turn, so no spiral, canting or other order lies lower.", "In a classical Monte Carlo (UppASD) it orders at 444 K, against 1030 K in mean field. In one direction its order has next to no stiffness, since its layers or chains are hardly coupled or since couplings cancel, and a lone layer or chain of such spins never quite orders. So the Monte Carlo's figure is only an estimate: the temperature at which the order spreads across the finite sample that was simulated, or across one of its layers. Whether and where the real crystal orders would depend on its anisotropy and on quantum fluctuations, which are left out. The Curie–Weiss temperature is +1030 K.", "Magnons, by UppASD's linear spin-wave theory without anisotropy: their band is 436 meV wide, and the stiffness D of ħω = Dq² is 213 meV Å², the geometric mean of three principal values that run from 15 to 800. That is an exchange stiffness A of 1.9 pJ/m. The higher magnons would be broadened by the electrons' spin flips.", "The remaining notes are on the crystal's structure and ground state.", "The magnetic order is undecided, since the lowest states are too close to rank with confidence."]}, "run_times": {"this_property": ["r²SCAN single point (4 atoms, 196 k-points, spin-polarised, light settings): 8 s on 4 vCPUs (Intel Xeon).", "r²SCAN single point with exchange couplings (4 atoms, 1,323 k-points, spin-polarised): 3.6 min on 16 vCPUs (Intel Xeon).", "UppASD, classical Heisenberg Monte Carlo temperature scan with the model's ground state and spin waves (1 spin and 63 couplings per cell, supercells of some thousands of spins): 26 s on 16 vCPUs (AMD EPYC).", "Together these used 65 vCPU-minutes."]}}